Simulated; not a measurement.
{"film": "amorphous In–Ga–Zn oxide (In:Ga:Zn = 2:2:1)", "defect": "one F in place of an O", "series": "F atoms in place of O in amorphous In–Ga–Zn oxide (In:Ga:Zn = 2:2:1), from site to site", "method": "Plane-wave PAW DFT in our DFT code, at the one k-point (¼, ¼, ¼) and at the film's own fixed lattice. r²SCAN found the structures, with the middle of a smooth cutoff at 330 eV in the searches and then at 540 eV. HSE06, DD-PBE0 and HISS are single points at those structures, at 510 eV. DD-PBE0 has 1/ε∞ = 0.278 of exact exchange, by the film's calculated ε∞, and HISS is a double range-separated hybrid. An even number of electrons was relaxed without spin, and then tested for a lower magnetic state in r²SCAN, but not in the hybrids. \"HSE06, relaxed\" is no single point, but has each structure converged again in HSE06. At each charge DFT relaxed starting structures about the site. Where a first round of those gave a form of the wanted sort, with an even number of electrons, a learned potential proposed more. The lowest form of that sort was taken, which needn't be the lowest in the cell. Where hops were searched, it then settled, step by step, into any lower minimum that it reaches with its charge kept, either over less than 0.2 eV or, if that minimum is no hop away, by a way no higher than its lowest hop. The film wasn't annealed about it. At +1 it's the ion F⁻ at the chosen O's site, or within 2.5 Å of it. At −1, r²SCAN searched for a form that traps two further electrons on metals, of which one lies within 4.2 Å of that site or of the ion. Where there is none, or the level (+1/−1) lies over the conduction edge, it's a shallow donor as far as this search shows, and any such trap is at most metastable. Its starts had the ion at or beside its site, so that form and level are for an ion that has had no time to diffuse away. Parting into a neutral vacancy and a distant ion is often lower, and is estimated apart, where both were calculated. That adds the vacancy's formation energy to that of the added ion that is its cell's lowest in r²SCAN, with no interaction or barrier. Charge 0 wasn't searched, since all three traps of one electron that we tested gave it to the band in a larger cell. A formation energy has the Fermi level at the same method's conduction edge, counts F from ½F₂ and O from ½O₂ at rest, and has Kumagai and Oba's correction for a charge's images. A level (q/q′) is the Fermi level at which those charges' lowest forms tie. Unless they say otherwise, levels are counted from the same method's conduction edge in the perfect cell, with its atoms at rest, so a positive one is in the band. The valence edge is that cell's highest filled level, and a level under it means that the holes would rather be in the band. Two charges' forms may lie at different places, and what is calculated from both then includes the energy of that move. The edges are from a 2×2×2 mesh through Γ. Electrons that spread over more than a quarter of the atoms are the band's, and give no value. Atoms' charges and spins, lengths and harmonic wavenumbers are r²SCAN's, the last with all but the defect's own atoms held. A free energy adds the ideal gases, those atoms' modes and an O₂'s spin states, less the chosen O's three modes for each O of the film that those atoms include or replace, and no other change in the film's vibrations or edges. To see whether the glass itself had relaxed, each of r²SCAN's forms was undone and relaxed, which can miss a gain. A form one hop away wasn't, and may include one. It's the end of a hop that was recorded, and others may end lower. In, Ga and Zn count as bonded to O, F or N within 2.65, 2.35 and 2.5 Å, and to Cl within 0.35 more. Two anions are bonded within 2.1 Å, or 2.3 with Cl. A metal's count of O leaves out an added O₂. Its bond to O is broken or made if it passes that length by 0.15 Å on both sides. Coordinates are in Å from the middle of the defect's anions, or from the O that has most of a lone hole, as are a form's distances to the chosen site and to other forms. The film's change leaves out any atom that is added or taken out, with its bonds.", "film's_making": "The film is modelled by 8 cubic, periodic and stoichiometric cells of 168 atoms, with no surface and no hydrogen of their own. A learned potential cooled each from a melt, at 10 K/ps from 1,900 to 700 K, at no pressure. r²SCAN relaxed the cells to zero pressure, though a cube keeps a shear stress of about 1 GPa, and aged them: it put a vacancy (neutral, and +2) or a proton at each O, or a hydride beside each metal atom, relaxed, undid that and relaxed again, and kept any form that was over 0.04 eV lower with no O–O or metal–metal bond. A wider search can still find lower ones. A sputtered or ALD film isn't made so, and its structure may differ.", "known_errors": "At 30 sites of ten such defects in three compositions, r²SCAN's search was repeated with up to twice the starts and other random shakes. Of their 55 forms, 51 kept their energy within 0.05 eV. The other four differed by 0.3 to 0.5 eV (20 to 35% of r²SCAN's mean gap), two each way, so a search can miss a lower form. The two that fell were among the five traps beside F or Cl, so the level (+1/−1) may well be too high, there by 0.15 eV. In cells four times as large, relaxed again in r²SCAN at the lower cutoff and with no new search, 55 formation energies moved by 0.13 eV, and 39 levels by 0.12 (root mean squares; both about 9% of that gap). Those of charged added O, of two holes and of two trapped electrons moved by up to 0.5. At the same structures, 16 r²SCAN levels differed in VASP by 0.04 eV, and 47 formation energies by 0.08 (root mean squares; 3 and 6% of that gap). From each method's conduction edge, 27 two-electron levels of added O, and of N, F or Cl in an O's place, lay on average 0.60 eV higher in r²SCAN than in the RPA with G₀W₀'s edge, and 0.42 higher in HSE06 (20 and 14% of G₀W₀'s gap). DD-PBE0's and HISS's differed from the RPA's by 2 and 4% of it (root mean squares).", "lab_check": "No energy or level of this defect in an amorphous film was compared with a measurement, so those and their trends with composition are unchecked. In crystals, the enthalpies of making ZnF₂ and GaF₃ from their metals' oxides and F₂, with O₂ given off, were compared with measured ones, at 298 K and with r²SCAN's harmonic modes. HSE06's were 2.5% off (0.05 eV for each F; a root mean square), within our bar of 0.2 eV, r²SCAN's and DD-PBE0's 3%, and HISS's 6%. In crystalline In₂O₃ and ZnO, r²SCAN's search found no form that traps further electrons. That agrees with measured films of In₂O₃ and (Mg,Zn)O, in which F is a shallow donor, though most of their F gives no carrier. HSE06's gap of amorphous InGaZnO₄ is 21% under measured ones, and DD-PBE0's and HISS's are 8 to 9% over.", "cell": {"atoms": "In28 Ga28 Zn14 O98", "side_Å": 12.9, "film's_density_g/cm³": 5.88}, "site": "cell 2, site 108 (In3), an O that was chosen at random, apart from its cell's others", "that_O_in_the_perfect_film": {"its_metals_(and_how_many_O_each_has)": "In at 2.04 Å (5 O), In at 2.06 Å (5 O), In at 2.07 Å (6 O)", "Bader_charge_e": -1.3, "electron's_potential_energy_over_the_mean_at_O_eV": 0.27, "atoms_within_3.5_Å_of_it_xyz": "O 0.00 0.00 0.00; In -1.82 0.52 0.76; In 0.82 -1.87 -0.23; In 0.67 1.80 -0.79; Ga 1.52 0.36 2.12; O 1.48 -1.48 1.77; O 0.88 -1.22 -2.37; O 1.88 1.87 1.05; O -0.61 1.46 -2.40; O -0.89 2.60 0.90; O -0.18 0.57 2.93; Ga -0.68 -0.37 -2.95; O -2.39 -1.41 1.41; O 2.59 1.14 -1.52; O -0.84 -3.04 -0.63; O -2.99 0.84 -0.90"}, "cell's_gap_eV": {"r²SCAN": 1.3, "HSE06": 2.39, "DD-PBE0": 3.36, "HISS": 3.34, "HSE06, relaxed": 2.47}, "calculated_static_permittivity_in_the_correction": 12.5, "charges": [{"charge": "+1", "starting_structures": "21", "it_is": "a fluoride ion", "its_anions": [{"atom": "F", "its_metals_(and_how_many_O_each_has)": "In at 2.15 Å (4 O), In at 2.23 Å (5 O), In at 2.28 Å (5 O)", "Bader_charge_e": -0.8}], "from_the_chosen_site_Å": 0.2, "film's_change": {"furthest_move": "O by 0.65 Å", "move_over_0.5_Å": "1 O", "bonds_made": "1 In–O"}, "atoms_within_3.5_Å_xyz": "F 0.00 0.00 0.00; In -1.84 0.71 0.84; In 0.74 1.98 -0.71; In 0.89 -2.10 -0.14; O 0.94 -1.12 -2.22; O 1.51 -1.38 1.78; O -0.53 1.55 -2.27; Ga 1.69 0.45 2.21; O -0.83 2.63 0.90; O 1.90 1.93 1.07; Ga -0.61 -0.29 -2.85; O -0.97 -2.71 -0.76; O -2.32 -1.22 1.48; O -0.07 0.69 2.95; O -2.94 0.99 -0.84; O 2.65 1.34 -1.47", "its_own_atoms'_wavenumbers_cm⁻¹": [384, 323, 205], "formation_energy_eV": {"r²SCAN": -1.19, "HSE06": -0.89, "DD-PBE0": -0.47, "HISS": -0.4, "HSE06, relaxed": -0.86}, "of_which_the_images'_correction_in_r²SCAN_eV": 0.12, "to_add_for_a_free_energy_eV": {"against": "1 bar of F₂ and 0.2 bar of O₂", "250 °C": -0.08}}, {"charge": "−1", "starting_structures": "48, of which 35 shared their charge with a band, or had no bond to hold it", "it_is": "a fluoride ion, with two electrons trapped near it", "its_anions": [{"atom": "F", "its_metals_(and_how_many_O_each_has)": "In at 2.10 Å (4 O), In at 2.24 Å (5 O)", "Bader_charge_e": -0.79}], "trapped_electrons": {"of_the_highest_filled_level": "In with 4 O has 21% (and gains 0.66 e), In with 4 O has 14% (and gains 0.46 e)", "closest_of_those_metals": "In–In at 2.74 Å, against 3.64 in the perfect film"}, "from_the_chosen_site_Å": 0.41, "film's_change": {"furthest_move": "O by 1.02 Å", "move_over_0.5_Å": "4 O, 1 Zn and 1 In", "bonds_broken": "3 In–O and 1 Zn–O", "bonds_made": "1 In–O and 2 Zn–O"}, "atoms_within_3.5_Å_xyz": "F 0.00 0.00 0.00; In -1.73 0.67 0.98; In 0.89 2.01 -0.44; Ga -0.40 -0.23 -2.59; O -0.34 1.62 -2.06; O 2.17 -0.77 1.34; O 1.24 -0.97 -2.18; In 1.04 -2.42 0.61; O -0.69 2.55 1.10; O -0.70 -2.75 -0.53; O -2.13 -1.25 1.70; O -2.83 0.93 -0.71; Ga 2.01 0.69 2.40; O 0.24 0.65 3.14; O 2.15 2.20 1.29; O 2.79 1.47 -1.28", "its_own_atoms'_wavenumbers_cm⁻¹": [403, 293, 194], "trapped_electrons'_Kohn–Sham_level_from_the_conduction_edge_eV": {"r²SCAN": -0.16, "HSE06": -0.73, "DD-PBE0": -1.58, "HISS": -1.24, "HSE06, relaxed": -0.93}, "formation_energy_eV": {"r²SCAN": 0.68, "HSE06": 0.48, "DD-PBE0": 0.09, "HISS": 0.28, "HSE06, relaxed": 0.39}, "of_which_the_images'_correction_in_r²SCAN_eV": 0.04, "to_add_for_a_free_energy_eV": {"against": "1 bar of F₂ and 0.2 bar of O₂"}}], "between_the_charges'_forms_in_r²SCAN_Å": {"+1 and −1": 0.3}, "levels_from_the_conduction_edge_eV": {"(+1/−1)": {"r²SCAN": 0.93, "HSE06": 0.68, "DD-PBE0": 0.28, "HISS": 0.34, "HSE06, relaxed": 0.62}}, "stablest_of_these_charges_at_the_conduction_edge,_before_any_hop": {"r²SCAN": "+1", "HSE06": "+1", "DD-PBE0": "+1", "HISS": "+1", "HSE06, relaxed": "+1"}, "those_methods_agree_on_it": true, "notes": ["At charge −1, in r²SCAN, the highest filled level lies over the conduction edge or within 0.3 eV of it, so in a larger cell the band may take its electrons.", "In r²SCAN, HSE06, DD-PBE0, HISS and relaxed HSE06 it's a shallow donor here, unless the ion can leave its site behind, and this form at −1 is at most metastable."], "note_on_the_runs": "A run of rough relaxations has up to four, with the time of all and the steps of the longest.", "run_times": ["rough r²SCAN relaxations of a search, in our DFT code, 29 runs (168 atoms): 98 to 2,228 s each on 4 vCPUs (AMD EPYC, AMD EPYC 9755, Intel Xeon).", "relaxations with a learned potential, and not DFT (168 atoms): 7 s on one shared H100.", "r²SCAN relaxation and single point, in our DFT code, 3 runs (168 atoms): 152 to 584 s each on 8 vCPUs (AMD EPYC, AMD EPYC 9755, Intel Xeon).", "single points in HSE06, DD-PBE0, HISS, with the search for lower states, in our DFT code, 2 runs (168 atoms): 42 to 63 s each on one H100.", "HSE06 relaxation and single point, in our DFT code, 2 runs (168 atoms): 25 s each on one H100.", "r²SCAN force constants by finite differences, in our DFT code, 3 runs (168 atoms): 287 to 332 s each on 8 vCPUs (AMD EPYC, AMD EPYC 9755, Intel Xeon).", "the molecule F₂ in each method, with its modes, in our DFT code (2 atoms): 147 s on 8 vCPUs (AMD EPYC).", "the molecule O₂ in each method, in our DFT code (2 atoms): 53 s on one H100.", "rough r²SCAN relaxations of a search, in our DFT code (168 atoms): 40 s on 8 vCPUs (AMD EPYC).", "single points in HSE06, DD-PBE0, HISS, with the search for lower states, in our DFT code (168 atoms): 48 s on one H200.", "HSE06 relaxation and single point, in our DFT code (168 atoms): 29 s on one H200.", "single points in r²SCAN, HSE06, DD-PBE0, HISS, with the search for lower states, in our DFT code (168 atoms): 144 s on one H200.", "single points in HSE06, with the search for lower states, in our DFT code (168 atoms): 38 s on one H200."]}